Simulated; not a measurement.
{"formula": "La2Pd2AsPO2", "space_group": "P4mm", "property": "surface energy and work function", "of": {"face": "(1 0 0)", "terminations": ["LaPdPO, with LaPdAsO at 2.10 Å beneath it as cut", "LaPdAsO, with LaPdPO at 2.10 Å beneath it as cut"]}, "method": {"name": "r²SCAN on a slab", "program": "dft", "known_error": "In our r²SCAN tests, work functions were 0.2 eV too low on average and up to 0.7 (37 faces of 16 crystals), and five elements' mean surface energies within 21% of measurement; compounds' are untested."}, "notes": ["The surface stress is rough: in our test on one face of a metal, it went from 0.8 to 1.9 N/m with the mesh and the thickness.", "The cut breaks 5.7 La–As (3.43 Å), 5.7 La–O (2.40 Å), 5.7 La–P (3.46 Å), 5.7 Pd–Pd (2.97 Å), 2.9 Pd–As (2.50 Å) and 2.9 Pd–P (2.38 Å) bonds per nm², for the two new faces together.", "The slab's two sides differ, so its energy and stress are their means, and any pair of numbers is in the order of the terminations.", "The slab is bare and stoichiometric. A learned potential (PET-OMat) chose its cut and starting positions, from which r²SCAN relaxed it, with its middle held. A reconstruction may have been missed, and no other thickness was tried."], "structure": {"cell": {"a": 4.196, "c": 8.33}, "sites": [["La", "1a", 0, 0, 0], ["La", "1b", 0.5, 0.5, 0.2798], ["Pd", "2c", 0.5, 0, 0.6496], ["As", "1a", 0, 0, 0.4854], ["P", "1b", 0.5, 0.5, 0.7855], ["O", "2c", 0.5, 0, 0.14]], "relaxed_in": "r²SCAN", "starting_structure": "a calculated one from the Open Quantum Materials Database", "slab": {"atoms": 24, "thickness_A": 12.6, "surface_cell": {"a": 4.2, "b": 8.33, "gamma": 90.0}}}, "values": {"mean_surface_energy_J_per_m2": 0.94, "work_function_eV": [3.58, 3.64], "mean_tensile_surface_stress_averaged_over_directions_N_per_m": 0.9, "outer_atoms_move_out_from_slab_middle_A": [{"La": -0.15, "Pd": -0.21, "P": 0.06, "O": -0.09}, {"La": -0.17, "Pd": -0.23, "As": 0.22, "O": -0.11}]}, "ground_state": {"method": "r²SCAN", "program": "dft", "energy_above_hull_meV_per_atom": 8, "magnetic_order": "none"}, "run_times": {"this_property": ["The learned potential PET-OMat, first guess at the structure, which DFT may not use (8 atoms): 7 s on 4 vCPUs (Intel Xeon).", "The learned potential PET-OMat, screening and relaxations of candidate slabs, 4 runs (at most 112 atoms): from 34 s (1 face) to 4.2 min (13 faces) on 16 vCPUs, summing to 6.0 min.", "r²SCAN relaxation in a fixed cell, 4 runs (cell with vacuum): from 27 s (24 atoms, 36 k-points, 6 steps) to 2.1 min (32 atoms, 45 k-points, 6 steps) on 16 vCPUs, summing to 5.1 min.", "r²SCAN single point, 5 runs: from 18 s (16 atoms, 728 k-points) to 95 s (24 atoms, 78 k-points, cell with vacuum) on 16 vCPUs, summing to 4.6 min.", "r²SCAN single point, 2 runs (8 atoms): 84 s (1,456 k-points) and 2.3 min (1,404 k-points) on 4 vCPUs (Intel Xeon).", "Together these used 4.4 vCPU-hours.", "These runs were for 4 cuts of its faces together."]}}